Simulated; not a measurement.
{"formula": "YHf", "space_group": "P-6m2", "property": "plasma frequency and Fermi velocity", "method": {"name": "r²SCAN", "program": "The DFT code and BoltzTraP2 26.3.1", "known_error": "In our tests on 28 metals, its plasma frequencies missed the measured ones by 13% in the median and were mostly too high, most of all in the magnets Fe and FeSn, at 1.7 and 2.6 times the measured."}, "notes": ["BoltzTraP2 interpolated the bands from 675 irreducible k-points. The sums over the Fermi surface are at 300 K, without spin–orbit coupling. The plasma frequency is Drude's, unscreened. All electrons are taken to have one mean free path λ, which isn't calculated. Correlations that make electrons heavier are left out."], "values": {"plasma_frequency_eV": 3.43, "rms_fermi_velocity_1e5_m_per_s": 2.96, "resistivity_times_mean_free_path_1e-16_ohm_m2": 13.5, "lowest_plasma_frequency_eV": 3.38, "highest_plasma_frequency_eV": 3.46, "resistivity_times_mean_free_path_along_best_axis_1e-16_ohm_m2": 12.5, "resistivity_times_mean_free_path_along_worst_axis_1e-16_ohm_m2": 14.1}, "structure": {"cell": {"a": 3.394, "c": 5.348}, "sites": [["Y", "1a", 0, 0, 0], ["Hf", "1d", "1/3", "2/3", 0.5]], "relaxed_in": "r²SCAN", "starting_structure": "a calculated one from the Open Quantum Materials Database"}, "ground_state": {"method": "r²SCAN", "program": "dft", "energy_above_hull_meV_per_atom": 204, "magnetic_order": "none"}, "notes_on_the_results": {"notes": ["The plasma frequency is 3.46 eV in the ab plane and 3.38 along c, with a root mean square of 3.43. On their own k-mesh, these sums have 1.38 states per eV and atom at the Fermi level.", "The resistivity times λ is 14.1 × 10⁻¹⁶ Ω m² in the ab plane and 12.5 along c, with a harmonic mean of 13.5."]}, "run_times": {"this_property": ["r²SCAN single point with band energies, 5 runs (2 atoms, 1,152 k-points): from 11 s (bands at 120 k-points) to 22 s (bands at 320 k-points) on 4 vCPUs (Intel Xeon), summing to 85 s.", "BoltzTraP2, band interpolation and Boltzmann transport, 3 runs (2 atoms, 3 bands): from 4 s (280 irreducible k-points) to 6 s (675 irreducible k-points) on 4 vCPUs (AMD EPYC), summing to 15 s.", "Together these used 6.7 vCPU-minutes."]}}